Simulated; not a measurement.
{"formula": "MoO3", "space_group": "P2_1/c", "property": "surface energy and band edges", "of": {"face": "(0 1 0)", "termination": "2 O, with Mo2O3 at 1.68 Å beneath it as cut"}, "method": {"name": "r²SCAN on a slab, with HSE06 for the band edges that are marked so", "program": "dft", "known_error": "In our tests on ten faces, ionisation energies were on average 0.4 eV off in HSE06 and 0.8 in r²SCAN, and up to 1.1 and 1.7 too low (MgO), and seven faces' affinities 0.3 and 0.4 eV off on average, and up to 0.9 and 1.2; the surface energy is untested."}, "notes": ["The band edges are the crystal's own, and leave out the face's states in the gap.", "The cut isn't flat, but goes round some atoms.", "The cut breaks 7.1 Mo–O (2.18 to 2.20 Å) bonds per nm², for the two new faces together.", "The slab is bare and stoichiometric. A learned potential (PET-OMat) chose its cut and starting positions, from which r²SCAN relaxed it, with its middle held. A reconstruction may have been missed.", "The remaining notes are on the crystal's structure and ground state.", "The gap in r²SCAN is typically 20 to 30% too narrow, by our tests."], "structure": {"cell": {"a": 7.192, "b": 7.62, "c": 10.526, "beta": 131.97}, "sites": [["Mo", "4e", 0.0389, 0.0436, 0.2871], ["Mo", "4e", 0.4589, 0.5349, 0.7083], ["O", "4e", 0.0221, 0.239, 0.7294], ["O", "4e", 0.2073, 0.0139, 0.9976], ["O", "4e", 0.2136, 0.0538, 0.5039], ["O", "4e", 0.284, 0.5351, 0.2835], ["O", "4e", 0.2864, 0.5357, 0.7883], ["O", "4e", 0.4894, 0.739, 0.2071]], "relaxed_in": "r²SCAN", "starting_structure": "a calculated one from the Materials Project", "slab": {"atoms": 96, "thickness_A": 22.9, "surface_cell": {"a": 7.19, "b": 7.83, "gamma": 91.1}}}, "values": {"surface_energy_J_per_m2": 0.3, "ionisation_energy_eV": 8.02, "electron_affinity_eV": 6.07, "ionisation_energy_hse06_eV": 8.73, "electron_affinity_hse06_eV": 5.9, "gap_at_face_eV": 1.75, "empty_surface_states_below_conduction_bottom_eV": 0.2, "tensile_surface_stress_averaged_over_directions_N_per_m": 1.2, "outer_atoms_move_out_from_slab_middle_A": {"O": 0.23}}, "measured": ["Measured on MoO3 (Pnma): electron affinity 6.4 eV.", "Measured on MoO3 (Pnma): ionisation energy 9.5 eV."], "ground_state": {"method": "r²SCAN", "program": "dft", "energy_above_hull_meV_per_atom": 0, "magnetic_order": "none"}, "run_times": {"this_property": ["The learned potential PET-OMat, first guess at the structure, which DFT may not use (32 atoms): 10 s on 4 vCPUs (Intel Xeon).", "The learned potential PET-OMat, screening and relaxations of candidate slabs, 3 runs (at most 128 atoms): from 3.7 min (1 face) to 18 min (12 faces) on 16 vCPUs, summing to 25 min.", "r²SCAN relaxation in a fixed cell, 5 runs (9 k-points, cell with vacuum): from 32 s (64 atoms, 7 steps) to 79 s (96 atoms, 6 steps) on 16 vCPUs (AMD EPYC), summing to 4.3 min.", "r²SCAN single point, 7 runs (cell with vacuum): from 13 s (64 atoms, 4 k-points) to 54 s (96 atoms, 9 k-points) on 16 vCPUs, summing to 3.3 min.", "r²SCAN single point, 3 runs (32 atoms, 36 k-points): 18 to 20 s each on 4 vCPUs (AMD EPYC), summing to 57 s.", "r²SCAN single point with band energies, 2 runs (96 atoms, 9 k-points, bands at 20 k-points, cell with vacuum): 61 s to 1.9 min each on 16 vCPUs (AMD EPYC).", "r²SCAN single point with band energies, 2 runs (32 atoms, bands at 1 k-point): 14 s (3×3×3 k-mesh) and 16 s (24 k-points) on 4 vCPUs (AMD EPYC).", "HSE06 single point (32 atoms, 24 k-points): 35 s on 16 vCPUs (AMD EPYC).", "HSE06 single point, 2 runs (64 atoms, 4 k-points, cell with vacuum): 17 to 54 min each on 16 vCPUs (AMD EPYC).", "Together these used 29 vCPU-hours.", "These runs were for 3 cuts of its faces together."]}}